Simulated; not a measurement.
{"formula": "SrCuThSe4", "space_group": "P2_1/m", "property": "plasma frequency and Fermi velocity", "method": {"name": "r²SCAN+rVV10", "program": "The DFT code and BoltzTraP2 26.3.1", "known_error": "In our tests on 28 metals, its plasma frequencies missed the measured ones by 13% in the median and were mostly too high, most of all in the magnets Fe and FeSn, at 1.7 and 2.6 times the measured."}, "notes": ["BoltzTraP2 interpolated the bands from 450 irreducible k-points. The sums over the Fermi surface are at 300 K, without spin–orbit coupling. The plasma frequency is Drude's, unscreened. All electrons are taken to have one mean free path λ, which isn't calculated. Correlations that make electrons heavier are left out."], "caution": "Some of these results are doubtful; see the notes after them.", "structure": {"cell": {"a": 7.067, "b": 5.97, "c": 8.602, "beta": 107.46}, "sites": [["Sr", "2e", 0.2383, 0.25, 0.4377], ["Cu", "2e", 0.752, 0.25, 0.8158], ["Th", "2e", 0.233, 0.25, 0.9354], ["Se", "2e", 0.9224, 0.25, 0.099], ["Se", "2e", 0.9304, 0.25, 0.6233], ["Se", "4f", 0.4843, 0.5108, 0.7654]], "relaxed_in": "r²SCAN+rVV10", "starting_structure": "a calculated one from the Alexandria database"}, "values": {"plasma_frequency_eV": 3.04, "rms_fermi_velocity_1e5_m_per_s": 10.6, "resistivity_times_mean_free_path_1e-16_ohm_m2": 56.1, "lowest_plasma_frequency_eV": 0.08, "highest_plasma_frequency_eV": 5.27, "resistivity_times_mean_free_path_along_best_axis_1e-16_ohm_m2": 18.7, "resistivity_times_mean_free_path_along_worst_axis_1e-16_ohm_m2": null}, "ground_state": {"method": "r²SCAN+rVV10", "program": "dft", "energy_above_hull_meV_per_atom": 13, "magnetic_order": "none"}, "notes_on_the_results": {"notes": ["The plasma frequency is 5.27 eV along b, 0.13 at 9° from [10−1] and 0.08 at 2° from [101], with a root mean square of 3.04. On their own k-mesh, these sums have 0.078 states per eV and atom at the Fermi level.", "The resistivity times λ is 18.7 × 10⁻¹⁶ Ω m² along b, 31000 at 9° from [10−1] and 90000 at 2° from [101], with a harmonic mean of 56.1. A product of over 999 isn't given as a value, since it is only rough, and the k-mesh's noise can make it far too low.", "A plasma frequency under 0.2 eV may be mostly the k-mesh's noise.", "Its free electrons move almost only along one direction. Such a metal often opens a gap by a Peierls distortion, which needs a larger cell or less symmetry than the relaxation allows."]}, "run_times": {"this_property": ["r²SCAN+rVV10 single point with band energies, 5 runs (14 atoms, 150 k-points): from 25 s (bands at 63 k-points) to 54 s (bands at 320 k-points) on 16 vCPUs (Intel Xeon), summing to 3.4 min.", "BoltzTraP2, band interpolation and Boltzmann transport, 3 runs (14 atoms, 2 bands): from 2 s (63 irreducible k-points) to 3 s (450 irreducible k-points) on 4 vCPUs (AMD EPYC), summing to 8 s.", "Together these used 54 vCPU-minutes."]}}